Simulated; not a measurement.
{"formula": "Nb6IrAu", "space_group": "Pm-3", "property": "electric field gradients and quadrupole couplings", "method": {"name": "r²SCAN", "program": "dft", "known_error": "In our tests on 74 crystals, 83 quadrupole couplings of various elements lay typically 10% from the measured ones, and within 25% four times in five, though small ones can be far off."}, "notes": ["The gradients are for atoms at rest. Vzz is the tensor's principal value of largest size. A coupling is the size of eQVzz/h, for the isotope's tabulated quadrupole moment Q (Stone, IAEA, INDC(NDS)-0833, 2021).", "Spin–orbit coupling is left out, which can move the gradients at and beside Ir and Au. In our tests it moved some heavy elements' by next to nothing, and Bi's in Bi₂Se₃ by over half."], "structure": {"cell": {"a": 5.18}, "sites": [["Nb", "6f", 0.245, 0, 0.5], ["Ir", "1a", 0, 0, 0], ["Au", "1b", 0.5, 0.5, 0.5]], "relaxed_in": "r²SCAN", "starting_structure": "a calculated one, made by putting other elements into a structure from the Materials Project or the Crystallography Open Database and relaxing it with the learned potential PET-OMat"}, "values": {"sites": {"Nb": {"Vzz_1e21_V_per_m2": 8.86, "asymmetry": 0.63, "Vzz_axis": "along ⟨100⟩ (towards a neighbouring Nb)", "isotope": "93Nb", "quadrupole_coupling_size_MHz": 68.5, "highest_NQR_line_MHz": 11.0}, "Ir": {"Vzz_1e21_V_per_m2": 0.0}, "Au": {"Vzz_1e21_V_per_m2": 0.0}}}, "ground_state": {"method": "r²SCAN", "program": "dft", "energy_above_hull_meV_per_atom": 2, "magnetic_order": "none"}, "notes_on_the_results": {"notes": ["By Löwdin's projections, Nb's d orbitals hold 4.35 electrons, and dxy + dx²−y² − (dxz + dyz)/2 − dz² is −0.34, with z along the axis of Vzz. These counts move charge from anions to cations, so they compare only between sites with like neighbours, and to about 0.03 electron. A positive imbalance makes Vzz more positive, but uneven p orbitals, which aren't counted, often outweigh it."]}, "run_times": {"this_property": ["r²SCAN single point with electric field gradients (8 atoms, 2,662 k-points): 9 s on 16 vCPUs (AMD EPYC).", "r²SCAN single point with electric field gradients (8 atoms, 1,372 k-points): 12 s on 4 vCPUs (AMD EPYC).", "r²SCAN single point (8 atoms, 686 k-points): 14 s on 4 vCPUs (AMD EPYC).", "Together these used 4.1 vCPU-minutes."]}}